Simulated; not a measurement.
{"material": "amorphous In₅₇Ga₃₃Sn₁₀ oxide", "nominal_atomic_percent": {"Ga": 12.94, "In": 22.35, "O": 60.78, "Sn": 3.92}, "how_its_cells_were_made": "The learned potential PET-MAD-S 1.6 cooled 6 melts of about 101 atoms (starting temperature 3300 to 3600 K) at 73 to 78 K/ps, with its pressure corrected to DFT's, to 45% of their starting temperature, and then to 300 K in a few ps. VASP, in r²SCAN+rVV10 without spin, then relaxed each glass's atoms and volume at 0 K. Springs kept the hot anions from pairing. So fast a quench leaves more disorder than a real glass has, and the composition may really crystallise or unmix.", "cell": "Number 4 of 6. One cell's values scatter about the glass's.", "atoms_in_the_cell": {"Ga": 13, "In": 23, "O": 62, "Sn": 4}, "structure": {"method": "A learned potential's quench, last relaxed in r²SCAN+rVV10 by our DFT code.", "cubic_cell_side_angstrom": 10.843, "positions_angstrom": {"Ga": [[3.33, 1.12, 0.15], [8.59, 10.57, 9.5], [8.06, 5.89, 7.91], [1.4, 5.24, 7.5], [6.88, 0.33, 3.33], [0.76, 9.79, 10.75], [4.08, 5.67, 3.07], [6.21, 10.41, 0.64], [9.28, 10.45, 1.71], [5.55, 9.66, 8.54], [8.67, 2.86, 8.5], [10.32, 0.84, 7.27], [2.27, 7.51, 5.42]], "In": [[6.98, 7.81, 2.77], [9.21, 4.85, 2.22], [7.94, 9.6, 6.22], [2.41, 2.61, 8.03], [4.18, 4.24, 5.96], [3.66, 9.88, 3.1], [4.6, 6.45, 8.37], [1.51, 1.44, 2.77], [6.15, 5.24, 0.15], [0.34, 1.99, 10.64], [3.78, 7.91, 0.38], [7.83, 2.42, 0.99], [8.28, 7.75, 10.46], [1.32, 4.05, 4.47], [5.52, 1.91, 8.98], [9.93, 6.53, 4.84], [2.36, 9.99, 7.91], [2.89, 4.29, 0.27], [10.68, 8.02, 7.65], [1.07, 7.02, 2.04], [5.41, 0.89, 6.08], [4.62, 2.41, 3.0], [7.04, 4.97, 4.71]], "O": [[4.43, 2.45, 7.15], [9.63, 8.42, 5.73], [4.21, 5.82, 10.41], [1.3, 0.95, 7.46], [0.81, 6.41, 6.18], [9.2, 4.59, 8.74], [0.99, 7.74, 4.0], [1.93, 0.38, 10.06], [3.59, 7.44, 6.8], [9.73, 1.43, 9.16], [3.01, 5.47, 4.62], [10.15, 0.31, 5.42], [6.13, 1.4, 1.89], [4.29, 8.41, 9.28], [8.46, 5.64, 6.16], [6.31, 8.56, 7.18], [1.26, 5.49, 0.63], [5.64, 6.38, 3.76], [1.07, 3.61, 9.42], [8.64, 1.15, 2.78], [6.99, 9.43, 9.86], [4.95, 0.31, 10.27], [8.48, 3.67, 3.97], [3.23, 4.85, 7.81], [6.7, 8.76, 4.62], [4.24, 10.5, 7.41], [1.8, 8.68, 0.92], [5.06, 0.39, 4.1], [2.84, 2.68, 4.04], [9.79, 3.48, 0.57], [0.11, 0.4, 1.18], [0.63, 6.27, 8.79], [8.86, 7.43, 8.5], [5.61, 3.36, 4.69], [1.28, 3.68, 6.53], [7.97, 0.56, 0.2], [7.16, 2.96, 9.62], [1.93, 2.58, 1.03], [6.71, 7.14, 0.83], [7.38, 9.79, 2.1], [6.57, 5.87, 9.01], [9.89, 9.24, 2.95], [0.06, 2.51, 3.82], [9.16, 2.3, 6.77], [9.56, 6.32, 0.57], [3.74, 2.66, 9.88], [0.12, 5.38, 3.31], [0.93, 9.07, 9.04], [3.74, 8.36, 4.48], [7.46, 0.65, 5.11], [3.2, 6.85, 2.07], [4.38, 4.25, 1.89], [3.46, 0.8, 1.94], [5.66, 5.78, 6.35], [1.34, 9.04, 6.27], [9.27, 10.15, 7.81], [6.62, 0.48, 7.86], [1.78, 10.51, 3.77], [7.25, 4.28, 1.55], [8.35, 6.38, 3.45], [4.94, 9.23, 1.54], [9.62, 9.43, 10.77]], "Sn": [[9.16, 1.94, 4.65], [10.61, 5.1, 10.17], [5.27, 7.69, 5.6], [0.21, 9.55, 4.54]]}}, "density": {"method": "The volume that VASP's r²SCAN+rVV10 gave after the learned potential's quench.", "known_error": "It was 4% from the measured density (root mean square) in 45 oxide glasses and dense films.", "g_per_cm3": 6.53}, "thermal_conductivity": {"method": "Calculated by the harmonic theory of Allen and Feldman, in r²SCAN+rVV10 without spin, by our plane-wave PAW DFT code. That relaxed the cell's atoms again at its volume, to 0.003 eV/Å, and found its force constants by perturbation theory, at 500 eV and Γ. They were interpolated to 4×4×4 wavevectors, with the long-ranged forces of the Born charges. A mode's diffusivity sums its couplings to the others by the heat flux, and we gave that sum's delta function a Gaussian's standard deviation of 1 meV, which is four spacings of the lower half of the modes. The modes have Bose–Einstein statistics, and the structure is frozen at every temperature. Anharmonicity, the long free paths of sound waves, any electrons' heat and a film's interfaces are left out.", "known_error": "It usually reads low, and it failed its check on films. For about 55 bulk oxide glasses at room temperature, it gave a median 0.8 of the measured value, and 0.65 to 1.1 for eight in ten. About a quarter of those were measured as diffusivities, which we multiplied by our own heat capacities. For 19 oxide and nitride films the median was 0.8 too, but that range was 0.5 to 1.6, and it predicted the changes between one laboratory's films no better than assuming none. In–Zn and In–Ga–Zn oxides read 0.45 to 0.75, and no oxide of Hf or Zr could be checked. Other temperatures are nearly unchecked, and the cold values can be much lower still, as Si₃N₄'s was at 100 K.", "at_300_k_w_per_m_k": 0.881, "along_x_y_and_z_at_300_k_w_per_m_k": [0.893, 0.825, 0.926], "by_temperature_w_per_m_k": {"100 K": 0.489, "150 K": 0.647, "200 K": 0.755, "250 K": 0.83, "300 K": 0.881, "400 K": 0.943, "500 K": 0.977, "600 K": 0.997}}, "dielectric_response": {"method": "Perturbation theory in r²SCAN+rVV10 by our DFT code, on a shifted 2×2×2 mesh, with the ions' part from the harmonic modes at Γ. One soft mode can dominate that part in a cell.", "known_error": "These weren't themselves checked against measurements. In 356 oxide cells both constants were a median 2% above those of a method in VASP, whose static constant erred by about 25% against measured oxides. That one was 1.6 to 1.8 times too high for five of nine films with much La or Zr, and only 0.4 to 0.6 of the four highest measured constants, those of Nb₂O₅, SrTa₂O₆, LaLuO₃ and a bismuth borate.", "electronic_dielectric_constant": 4.23, "static_dielectric_constant": 15.5, "mean_born_charges_e": {"Ga": 3.03, "In": 3.29, "O": -2.12, "Sn": 4.06}}, "run_times": ["r²SCAN+rVV10 relaxation, perturbation theory with a field and Allen–Feldman sums in our DFT code (102 atoms): 605 s on 16 vCPUs (AMD EPYC)."]}